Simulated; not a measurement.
{"formula": "HfMnB4", "space_group": "P6/mmm", "property": "relaxed structure and formation energy", "method": {"name": "r²SCAN", "program": "dft", "known_error": "On magnetic metals in our tests, it missed measured formation enthalpies by 0.08 eV per atom and volumes by 2% on average. Its competing phases and elements may have used any of our builds. Put on one zero, their energies agreed within 0.13 meV per atom in nine of ten, but about one magnetic run in fifty ended in another state."}, "notes": ["A learned potential took the relaxation's first steps, and DFT finished it. No distortion of lower symmetry was looked for, except any that an order of spins or orbitals brings, so the crystal may be unstable against one.", "The values with spin–orbit coupling rest on a further run, with no atom moved and the spins started along c. All the others leave it out.", "The hull is built from a list of measured and predicted phases of these elements, in the same method. Most of those were relaxed by a learned potential and then loosely by DFT, which in a few left the potential's cell as it was.", "In our tests the cohesive energies of 22 transition metals missed by 0.4 eV per atom on average, and a compound carries its elements' errors in proportion.", "The states at the Fermi level are averaged over about 0.1 eV.", "r²SCAN can give a metal moments that are too large, or that the real one lacks, and can choose the wrong order."], "values": {"formation_energy_eV_per_atom": -0.675, "energy_above_hull_meV_per_atom": 30, "cohesive_energy_eV_per_atom": 6.4, "band_gap_eV": 0.0, "states_at_fermi_level_per_eV_per_atom": 0.12, "unenhanced_sommerfeld_coefficient_mJ_per_K2_per_mol_of_atoms": 0.29, "density_g_per_cm3": 8.64, "volume_Å3_per_atom": 8.86, "magnetic_order": "antiferromagnetic", "kind_of_order_is_decided_in_this_method": true, "net_moment_μB_per_formula_unit": 0.0, "formation_energy_with_spin_orbit_eV_per_atom": -0.674, "band_gap_with_spin_orbit_eV": 0.0, "states_at_fermi_level_with_spin_orbit_per_eV_per_atom": 0.12, "dimensions_of_bonding": 3, "is_polar": false, "nearest_neighbours_Å": {"B–B": 1.78, "Mn–B": 2.33, "Hf–B": 2.48}, "neighbours": {"Hf": "12 B at 2.48 Å, 6 Hf at 3.08 Å and 2 Mn at 3.23 Å", "Mn": "12 B at 2.33 Å, 6 Mn at 3.08 Å and 2 Hf at 3.23 Å", "B": "3 B at 1.78 Å, 3 Mn at 2.33 Å and 3 Hf at 2.48 Å"}, "lowest_mixture_of_other_formulas": [{"formula": "HfB2", "space_group": "P6/mmm", "share_of_atoms": 0.5, "formation_energy_eV_per_atom": -1.07, "structure_is_from": "the Materials Project"}, {"formula": "MnB4", "space_group": "Pnnm", "share_of_atoms": 0.278, "formation_energy_eV_per_atom": -0.236, "structure_is_from": "the Materials Project"}, {"formula": "MnB", "space_group": "Pnma", "share_of_atoms": 0.222, "formation_energy_eV_per_atom": -0.468, "structure_is_from": "the Materials Project"}], "energy_above_that_mixture_meV_per_atom": 30}, "structure": {"cell": {"a": 3.082, "c": 6.459}, "sites": [["Hf", "1a", 0, 0, 0], ["Mn", "1b", 0, 0, 0.5], ["B", "4h", "1/3", "2/3", 0.268]], "relaxed_in": "r²SCAN", "before_relaxation": {"source": "a calculated one from the Open Quantum Materials Database", "space_group": "P6/mmm", "cell": {"a": 3.09, "c": 6.377}, "sites": [["Hf", "1a", 0, 0, 0], ["Mn", "1b", 0, 0, 0.5], ["B", "4h", "1/3", "2/3", 0.2706]]}}, "notes_on_the_results": {"notes": ["The formation energy is relative to hcp Hf, antiferromagnetic δ-Mn (lower in r²SCAN than its usual form) and α-rhombohedral B.", "Another structure of this formula, one from OQMD in space group Pbam, lies 5 meV per atom above the crystal, which counts as a tie, and has nearly the same volume.", "Its electrons could fill whole bands, but these overlap the next by at least 0.75 eV."]}, "run_times": {"relaxation_and_ground_state": ["The learned potential PET-OMat, first guess at the structure, which DFT may not use (6 atoms): 7 s on 4 vCPUs (AMD EPYC).", "r²SCAN single point, 7 runs: from 6 s (6 atoms, 1,176 k-points, spin-polarised, light settings) to 11 s (6 atoms, 1,014 k-points, spin-polarised, light settings) on 4 vCPUs, summing to 61 s.", "r²SCAN single point, 6 runs (spin-polarised): from 11 s (12 atoms, 588 k-points, light settings) to 22 s (24 atoms, 288 k-points, light settings) on 16 vCPUs, summing to 99 s.", "r²SCAN relaxation (6 atoms, 864 k-points, spin-polarised, 7 steps): 26 s on 4 vCPUs (Intel Xeon).", "r²SCAN relaxation, 2 runs (12 atoms, 432 k-points, spin-polarised): 7 s (6 steps) and 19 s (7 steps) on 16 vCPUs.", "r²SCAN single point with band energies, 4 runs (12 atoms, 1,024 k-points, spin-polarised): from 8 s (bands at 28 k-points) to 20 s (bands at 164 k-points) on 16 vCPUs, summing to 51 s.", "r²SCAN single point with density of states (12 atoms, 300 k-points, 2,400-point k-mesh for the density of states, spin-polarised): 15 s on 16 vCPUs (Intel Xeon).", "r²SCAN+SOC single point with density of states (12 atoms, 300 k-points, 2,400-point k-mesh for the density of states): 30 s on 16 vCPUs (Intel Xeon).", "Together these used 65 vCPU-minutes."]}}